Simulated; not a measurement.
{"formula": "Ca6PtAs2", "space_group": "P-62m", "property": "Bader charges", "method": {"name": "r²SCAN+rVV10, with Bader's analysis of the density", "program": "our DFT code", "known_error": "In our tests on over 100 crystals, our DFT code's and VASP's mean charges of an element differed by 0.01 e in the median, and by about 0.3 e at most, in perchlorates, where our DFT code's match a calculation with all the electrons."}, "notes": ["Sites are numbered by element in the order of the structure's list, and are given only where an element's atoms differ by 0.05 e or more.", "A Bader charge is not an oxidation state: in a salt it's usually smaller, and in an alloy it also counts how the atoms share the space.", "Our own script averages the atoms' charges, and gives any maximum of the density on a bond between two like atoms of a non-metal or metalloid to those atoms.", "Electrons between the atoms, as in an electride, count as an atom's unless the density has a maximum there.", "The values leave out spin–orbit coupling."], "caution": "The crystal's structure or ground state is in some doubt; see the notes after the results.", "structure": {"cell": {"a": 7.849, "c": 4.438}, "sites": [["Ca", "3f", 0.4113, 0, 0], ["Ca", "3g", 0.7464, 0, 0.5], ["Pt", "1a", 0, 0, 0], ["As", "2d", "1/3", "2/3", 0.5]], "relaxed_in": "r²SCAN+rVV10", "starting_structure": "a calculated one from the Alexandria database"}, "values": {"mean_charges_e": {"Ca": 1.3, "Pt": -3.38, "As": -2.2}, "charges_of_unlike_sites_e": {"Ca1": 1.34, "Ca2": 1.26}, "mean_basin_volumes_Å3": {"Ca": 15.8, "Pt": 54.0, "As": 43.9}}, "ground_state": {"method": "r²SCAN+rVV10", "program": "our DFT code", "energy_above_hull_meV_per_atom": 57, "magnetic_order": "ferromagnetic", "kind_of_order_is_decided_in_this_method": false}, "notes_on_the_results": {"notes": ["The remaining notes are on the crystal's structure and ground state.", "The magnetic order is undecided, since a rougher run with opposed spins, which are slight within the atomic spheres, ended near or below parallel spins and wasn't followed up. DFT often gives a metal weak moments that the real one lacks, so this one's may not be real."]}, "run_times": {"this_property": ["Our DFT code, r²SCAN+rVV10 single point with Bader charges (9 atoms, 539 k-points, spin-polarised): 41 s on 16 vCPUs (AMD EPYC)."]}}